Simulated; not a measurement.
{"material": "amorphous SnO₂", "defect": "Mo in place of Sn", "method": "These results are calculated by density functional theory, in the hybrid HSE06 unless a key names another functional. The film is modelled by 6 periodic cells, with no surface, which were chosen from 8 for a low energy and a wide gap. First the learned potential PET-MAD-S 1.6 quenched them from the melt at about 60 K/ps, with springs to keep hot anions from pairing. r²SCAN then aged each by keeping whichever of over 100 local disturbances lowered it, and r²SCAN+rVV10 relaxed it to zero stress. Plain r²SCAN then relaxed its atoms once more. Each site is a random Sn atom of a cell. The film only relaxes about the defect, and isn't melted or annealed with it, so an impurity that was there during growth may be bonded otherwise. Our plane-wave PAW DFT code relaxed each charge at fixed volume and spin, first in r²SCAN (500 eV) from distorted starts and from the neighbouring charges' structures, and then in HSE06 (450 eV) from the best of those, at the k-point (¼, ¼, ¼), with Γ too for the band edges. Spin–orbit coupling and zero-point motion are left out. Charged cells have Kumagai and Oba's correction, and vertical levels that of Gake et al., both in our own code, with the film's dielectric constants from perturbation theory in r²SCAN, at Γ in one to three of its cells.", "known_error": "In our tests, mostly on vacancies, H and main-group guests in oxides and nitrides, a site's thermodynamic level in HSE06 moved by 0.05 eV in VASP at the same structures (root mean square), by 0.2 in a cell four times as large, and by 0.2 with 60% more starts, which moved a mean of six sites by 0.1. Most hardly moved, and a few by 1 eV or more. Those starts moved HSE06's vertical levels by 0.4 eV, and formation energies in both HSE06 and r²SCAN by 0.2, apart from two sites in Si₃N₄. Where we compared them, HSE06's gaps of such cells lay from about 1.5 eV under measured ones (SiO₂ and AlN) to about 1 over (Nb₂O₅), so whether a level near an edge is in a real film's gap isn't settled.", "check_against_measurements": "In HSE06, eleven vertical levels in amorphous oxides were 0.9 eV from measured absorption, photoemission and detrapping energies (root mean square), which misses our bar of 0.6, though an absorption also has the attraction that these leave out. The error in a change was 1.2 eV, against 2.1 for predicting none. HSE06's thermodynamic levels in two silicate glasses failed against redox potentials in melts: under 80% of pairs were in order, and changes were worse than predicting none. A melt compensates each charge and these cells don't, and the errors follow the defect's charge, by about 1 eV for each unit.", "definitions": "A level is the Fermi level at which two relaxed charges are equal in energy, whatever barrier lies between them. A vertical level keeps the atoms of its first charge, and has no attraction between electron and hole. Each method's edges are its own highest filled and lowest empty levels of the same cell with nothing added. They can be tail states, and they and the film's own traps can lie on the miscoordinated atoms that a fast quench leaves. U is the level at which a charge gains an electron less that at which it loses one. It is given only at sites where every carrier is on or beside the defect, and the spin on the Mo changes in both steps with no bond between anions made or broken, so its mean needn't be the difference of the mean levels. A carrier counts as spread if under about half of it lies in a sphere of 15 atoms' volume. So small a cell can't hold a shallow, hydrogen-like state. A state with no unpaired electron is spin-restricted. Each method has its own state of each charge, which is the lowest that it found, except that one with a spread carrier has to be 0.7 eV lower to count, and one with a carrier trapped elsewhere 0.5 eV. Charges that weren't tried can be lower, as the film itself can trap further carriers. A bond is any contact within 0.45 Å of the covalent radii's sum that no third atom bridges at over 80°. Formation energies have the Fermi level at the method's own valence edge, and exchange atoms with bcc Mo and grey Sn. They leave out what the glass itself gained, where undoing the defect shows a gain. If the Mo held all the change, its formal valence would be the charge plus 4. An atom's spin or share is that in its Voronoi cell.", "charges_tried": ["+2", "+1", "0", "−1"], "site": "5 of 6", "place_angstrom": [2.29, 9.3, 4.84], "bonds_of_the_Sn_that_was_there_in_r2scan": "O at 1.98, O at 1.98, O at 2.07, O at 2.09, O at 2.12, O at 2.23 Å", "the_host_cells_atoms_by_number_of_bonds_in_r2scan": {"O": {"2": 4, "3": 64, "4": 2}, "Sn": {"5": 5, "6": 27, "7": 3}}, "structure_before_relaxing_made_from_the_r2scan_host": {"lattice_angstrom": [[10.999, 0.039, -0.393], [0.041, 11.011, -0.173], [-0.396, -0.174, 11.246]], "positions_angstrom": {"O1": [5.16, 1.58, 5.37], "O2": [10.56, 9.31, 7.0], "O3": [10.29, 1.19, 9.83], "O4": [6.79, 6.01, 6.12], "O5": [5.64, 6.59, 3.9], "O6": [10.06, 11.08, 2.39], "O7": [3.19, 2.37, 7.11], "O8": [4.18, -0.29, 0.01], "O9": [5.4, 4.5, 10.66], "O10": [1.7, 9.64, 9.45], "O11": [12.05, 3.11, 1.48], "O12": [3.47, 4.23, 0.75], "O13": [0.71, -0.47, 5.61], "O14": [5.01, 7.01, 1.04], "O15": [10.18, 3.04, 3.73], "O16": [3.31, -0.36, 6.26], "O17": [2.47, 1.65, 10.65], "O18": [0.28, 3.88, 10.77], "O19": [10.92, 8.22, 2.92], "O20": [6.05, 0.03, 3.62], "O21": [4.63, 1.61, 9.23], "O22": [2.58, 7.55, 3.49], "O23": [3.5, 5.84, 5.89], "O24": [7.61, 5.75, 9.21], "O25": [5.0, 4.12, 6.96], "O26": [7.13, 2.93, 7.79], "O27": [7.72, 1.89, 2.9], "O28": [1.8, 4.01, 5.3], "O29": [8.83, 4.14, 5.63], "O30": [1.65, 6.18, 11.36], "O31": [4.66, 9.42, 1.79], "O32": [8.1, 6.83, 0.45], "O33": [9.49, 3.71, 8.27], "O34": [7.95, 8.96, 8.23], "O35": [3.22, 4.44, 9.3], "O36": [4.24, 3.69, 3.84], "O37": [2.08, 5.08, 2.97], "O38": [7.77, 4.01, 1.56], "O39": [9.13, 8.02, 5.48], "O40": [1.6, 7.79, 5.93], "O41": [6.19, 11.22, 7.11], "O42": [0.93, 4.31, 7.7], "O43": [1.56, 1.57, 4.4], "O44": [6.83, 9.16, 5.61], "O45": [9.15, 0.39, 7.73], "O46": [7.7, 10.98, 0.9], "O47": [7.83, 8.57, 2.98], "O48": [0.97, 6.83, 8.59], "O49": [8.4, 6.04, 3.49], "O50": [4.33, 9.01, 4.5], "O51": [-0.01, 5.86, 5.43], "O52": [10.19, 6.53, 10.22], "O53": [1.21, 0.37, 1.1], "O54": [1.89, 8.91, 0.87], "O55": [4.59, 9.71, 8.84], "O56": [9.59, 6.15, 7.47], "O57": [-0.06, 1.91, 6.45], "O58": [7.27, 0.79, 9.9], "O59": [8.19, 2.99, 10.65], "O60": [1.47, 0.69, 8.34], "O61": [5.68, 2.21, 1.03], "O62": [6.97, 8.93, -0.85], "O63": [1.99, 10.18, 3.09], "O64": [9.65, 8.79, 0.7], "O65": [3.67, 1.5, 2.64], "O66": [10.3, 5.55, 1.67], "O67": [3.43, 7.5, 10.03], "O68": [6.59, 3.73, 4.27], "O69": [8.82, 11.02, 4.71], "O70": [10.29, 9.07, 9.7], "Sn71": [8.4, 3.98, 3.48], "Sn72": [6.51, 10.19, 8.89], "Sn73": [1.85, 6.11, 4.68], "Sn74": [5.34, 10.54, 5.31], "Sn75": [7.97, 4.87, 7.37], "Sn76": [5.09, 8.84, -0.18], "Sn77": [0.31, 9.62, 1.94], "Sn78": [-0.17, 5.15, 9.22], "Sn79": [7.42, 7.38, 4.67], "Sn80": [8.59, 1.99, 8.88], "Sn81": [2.4, 3.07, 3.42], "Sn82": [10.82, 3.91, 5.6], "Sn83": [-0.12, -0.47, 9.06], "Sn84": [3.07, -0.22, 1.71], "Sn85": [10.83, 7.4, 6.47], "Sn86": [3.59, 5.68, 10.91], "Sn87": [5.25, 4.98, 5.13], "Sn88": [5.58, 2.09, 3.35], "Sn89": [7.99, 10.62, 2.82], "Sn90": [7.33, 4.84, 11.03], "Sn91": [1.1, 7.9, 10.33], "Sn92": [2.93, 4.38, 7.31], "Sn93": [3.11, 0.05, 9.41], "Sn94": [8.58, 7.84, 10.12], "Sn95": [8.66, 9.8, 6.38], "Sn96": [4.52, 3.03, -0.44], "Sn97": [9.34, 7.26, 2.1], "Sn98": [-0.47, 0.97, 4.65], "Sn99": [4.43, 7.76, 2.85], "Sn100": [1.85, 1.08, 6.4], "Sn101": [1.06, 2.13, 0.14], "Sn102": [5.31, 2.14, 7.32], "Sn103": [7.63, 1.91, 0.76], "Sn104": [12.01, 5.13, 0.87], "Mo105": [2.29, 9.3, 4.84]}}, "gap_in_hse06_ev": 2.3, "gap_in_r2scan_ev": 1.23, "levels": [{"charges": "+2/+1", "above_valence_edge_in_hse06_ev": 2.27, "below_conduction_edge_in_hse06_ev": 0.03, "above_valence_edge_in_r2scan_ev": 1.71}, {"charges": "+1/0", "above_valence_edge_in_hse06_ev": 2.98, "below_conduction_edge_in_hse06_ev": -0.68, "notes_on_hse06": ["Here it lies above the conduction edge, so charge 0 is at best metastable."]}, {"charges": "0/−1", "above_valence_edge_in_hse06_ev": null, "below_conduction_edge_in_hse06_ev": null, "notes_on_hse06": ["Here there is no value, as a carrier is spread over the cell at charge −1."]}], "vertical_levels": [{"from_charge": "+1", "to_charge": "+2", "above_valence_edge_in_hse06_ev": 1.13, "below_conduction_edge_in_hse06_ev": 1.17}, {"from_charge": "0", "to_charge": "+1", "above_valence_edge_in_hse06_ev": 2.02, "below_conduction_edge_in_hse06_ev": 0.28}], "u_by_charge_in_hse06_ev": {"+1": 0.71}, "states_in_hse06": [{"charge": "+2", "unpaired_electrons": 0, "lowest_of_the_charges_tried_at_fermi_levels": "below 2.27 eV", "formation_energy_in_r2scan_ev": -4.22, "correction_included_in_hse06_ev": 0.38, "bonds_of_the_added_Mo": "O at 1.75, O at 1.80, O at 1.84, O at 1.86, O at 1.96, O at 2.28 Å", "unpaired_electrons_tried_in_either_method": [0], "starts": {"HSE06": 1, "r²SCAN": 7}, "largest_force_ev_per_angstrom": 0.041, "relaxed_positions_of_atoms_that_moved_over_0.15_angstrom": {"O7": [3.1, 2.65, 6.85], "O9": [5.5, 4.33, 10.52], "O11": [12.35, 3.25, 1.43], "O12": [3.54, 4.32, 0.5], "O13": [0.85, -0.54, 5.7], "O14": [5.3, 6.82, 0.81], "O15": [10.06, 2.96, 3.7], "O16": [3.59, 0.11, 7.17], "O18": [0.44, 3.96, 10.74], "O19": [11.06, 8.56, 3.12], "O20": [5.96, -0.12, 3.76], "O22": [2.64, 7.71, 3.63], "O23": [3.27, 5.74, 5.63], "O27": [7.6, 1.81, 3.02], "O28": [1.49, 4.06, 4.61], "O30": [1.99, 6.4, 11.22], "O31": [4.47, 9.04, 1.75], "O32": [8.54, 6.57, 0.59], "O35": [3.18, 4.49, 9.14], "O36": [4.18, 3.5, 3.83], "O37": [2.95, 5.54, 2.63], "O40": [1.47, 7.92, 5.84], "O41": [6.39, 11.26, 7.17], "O42": [0.92, 4.37, 7.49], "O43": [1.55, 1.4, 4.54], "O44": [6.69, 9.09, 5.59], "O47": [7.99, 8.54, 3.01], "O50": [3.58, 9.64, 5.02], "O52": [10.37, 6.54, 10.2], "O53": [1.22, 0.48, 1.2], "O55": [4.84, 9.7, 9.01], "O60": [1.38, 0.77, 8.47], "O62": [7.22, 8.89, -0.76], "O64": [9.77, 8.67, 0.81], "O65": [3.69, 1.25, 2.65], "O66": [11.31, 6.0, 2.1], "O67": [3.9, 7.44, 9.72], "Sn72": [6.7, 10.2, 8.96], "Sn73": [1.65, 6.04, 4.19], "Sn74": [5.32, 10.56, 5.56], "Sn76": [5.25, 8.79, -0.28], "Sn77": [0.23, 9.82, 1.87], "Sn81": [2.44, 2.71, 3.42], "Sn82": [10.81, 3.95, 5.44], "Sn84": [3.07, -0.42, 1.62], "Sn86": [3.85, 5.68, 10.56], "Sn92": [2.93, 4.57, 7.24], "Sn93": [3.2, -0.04, 9.26], "Sn94": [8.64, 7.7, 10.21], "Sn97": [9.6, 7.27, 2.28], "Sn99": [4.2, 7.18, 2.44], "Sn100": [1.89, 1.13, 6.58], "Sn104": [12.62, 5.17, 0.72], "Mo105": [1.92, 9.21, 4.66]}}, {"charge": "+1", "unpaired_electrons": 1, "carriers": "on or beside the defect", "lowest_of_the_charges_tried_at_fermi_levels": "above 2.27 eV", "formation_energy_in_r2scan_ev": -2.51, "correction_included_in_hse06_ev": 0.12, "bonds_of_the_added_Mo": "O at 1.86, O at 1.89, O at 1.96, O at 1.96, O at 2.01, O at 2.13 Å", "atoms_with_most_spin": [{"atom": "Mo105", "spin": 0.77}], "unpaired_electrons_tried_in_either_method": [1], "starts": {"HSE06": 1, "r²SCAN": 9}, "largest_force_ev_per_angstrom": 0.022, "relaxed_positions_of_atoms_that_moved_over_0.15_angstrom": {"O22": [2.63, 7.59, 3.64], "O40": [1.59, 7.91, 5.83]}}, {"charge": "0", "unpaired_electrons": 2, "carriers": "on or beside the defect", "bonds_of_the_added_Mo": "O at 1.93, O at 1.96, O at 2.01, O at 2.02, O at 2.09, O at 2.18 Å", "atoms_with_most_spin": [{"atom": "Mo105", "spin": 1.53}], "other_minima": [{"uncorrected_energy_over_this_in_hse06_ev": -0.1, "unpaired_electrons": 2, "carriers": "some away from the defect"}, {"uncorrected_energy_over_this_in_hse06_ev": 0.44, "unpaired_electrons": 0, "carriers": "some spread over the cell"}], "unpaired_electrons_tried_in_either_method": [0, 2], "starts": {"HSE06": 4, "r²SCAN": 12}, "largest_force_ev_per_angstrom": 0.031}, {"charge": "−1", "unpaired_electrons": 1, "carriers": "some spread over the cell", "bonds_of_the_added_Mo": "O at 1.86, O at 1.89, O at 1.96, O at 1.96, O at 2.00, O at 2.13 Å", "atoms_with_most_spin": [{"atom": "Mo105", "spin": 0.77}], "other_minima": [{"uncorrected_energy_over_this_in_hse06_ev": 0.1, "unpaired_electrons": 1}, {"uncorrected_energy_over_this_in_hse06_ev": 0.1, "unpaired_electrons": 3}], "unpaired_electrons_tried_in_either_method": [1, 3], "starts": {"HSE06": 4, "r²SCAN": 12}, "largest_force_ev_per_angstrom": 0.021, "relaxed_positions_of_atoms_that_moved_over_0.15_angstrom": {"O22": [2.61, 7.6, 3.64], "O40": [1.59, 7.92, 5.84]}}]}